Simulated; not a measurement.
{"formula": "Rb2PbHgO4", "space_group": "C2", "property": "band gap", "method": {"name": "HSE06, without phonons or spin–orbit coupling, but for the values that name the coupling", "program": "dft", "known_error": "In our tests on 150 semiconductors to which it gave 1 to 4 eV, HSE06 missed the measured gap by 0.3 eV on average, and was up to about 1 eV too narrow in ionic ones."}, "notes": ["HSE06's band edges were sought on its k-mesh, at points where the ground state's bands lie at or near their edges, and where its own levels pointed to a narrower gap. So a place that symmetry doesn't fix is usually taken from those bands, and is only rough.", "The change that spin–orbit coupling makes to the gap is from HSE06 made self-consistent with it.", "Coordinates of k are in the reciprocal axes of the conventional cell."], "values": {"band_gap_eV": 2.39, "gap_type": "indirect", "valence_top_at": "near k = (0.98, 0, −0.19)", "conduction_bottom_at": "Γ", "least_direct_gap_eV": 2.82, "least_direct_gap_at": "Γ", "band_gap_with_spin_orbit_eV": 2.38, "least_direct_gap_with_spin_orbit_eV": 2.84}, "structure": {"cell": {"a": 8.368, "b": 7.95, "c": 6.21, "beta": 130.17}, "sites": [["Rb", "2a", 0, 0, 0], ["Rb", "2b", 0, 0.2308, 0.5], ["Pb", "2a", 0, 0.5201, 0], ["Hg", "2b", 0, 0.717, 0.5], ["O", "4c", 0.1576, 0.6938, 0.9242], ["O", "4c", 0.2275, 0.4342, 0.3958]], "relaxed_in": "r²SCAN", "starting_structure": "a calculated one from the Alexandria database"}, "ground_state": {"method": "r²SCAN", "program": "dft", "energy_above_hull_meV_per_atom": 35, "band_gap_eV": 1.46, "band_gap_with_spin_orbit_eV": 1.45, "magnetic_order": "none"}, "run_times": {"this_property": ["HSE06 single point with band energies, 2 runs (8 atoms): 6 s (3×3×3 k-mesh, bands at 1 k-point) and 27 s (5×5×5 k-mesh, bands at 5 k-points) on 16 vCPUs (Intel Xeon).", "HSE06+SOC single point with band energies (8 atoms, 3×3×3 k-mesh, bands at 1 k-point): 77 s on 16 vCPUs (Intel Xeon).", "Together these used 29 vCPU-minutes."]}}